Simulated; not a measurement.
{"material": "amorphous Si₉₀H₁₀ at 2.199 g/cm³", "family": "covalent amorphous films", "design": {"base": "Si", "second": "H", "second_percent": 10, "third": null, "third_percent": 0, "fourth": null, "fourth_percent": 0, "packing": 96}, "nominal_atomic_percent": {"H": 10.0, "Si": 90.0}, "method": "One cell of this glass, which learned potentials quenched from the melt and DFT then relaxed. One cell's values scatter about the glass's. Springs hindered gas molecules from forming while it was hot, and where there is Si they also hinder any O from bonding to C or H. The density is an input. So fast a quench leaves far more dangling bonds than a real film has, and the composition may really crystallise or unmix. VASP then calculated the cells in r²SCAN+rVV10 at one k-point, without spin. A cell counts as relaxed if no force is over 0.15 eV/Å. A learned potential proposes how the ions follow a strain or a field, and directions in which it slides are pinned. That can leave one cell's modulus a fifth too high. The moduli are Voigt's averages, an upper bound. Neighbours are counted within 0.4 Å of the sum of their covalent radii but not across four-membered rings, and their means are over the atoms other than hydrogen. The mean bond length averages each kind of bond's median, and leaves out bonds to hydrogen. The formation energy is from the elements' crystals and molecules, whose runs had their own cutoff and k-meshes, with no correction. The electrons' responses are plain r²SCAN's. The spectrum is of independent electrons on a finer mesh, with the empty bands raised by HSE06's shift. The index is at 633 nm, from ε∞ in a finite field, with that spectrum's dispersion. A defect's absorption can pull a cell's index below √ε∞.", "check_against_measurements": {"summary": "Against measurements on deposited films, at their measured densities, this method's mean error, and its root-mean-square error in a change, were: Young's modulus 15% high and 31% (9 cases, and 4 with no value); index 31% high and 76% (10 cases, and 7 with no value); dielectric constant κ 4% low and 23% (13 cases, and 1 with no value). Over amorphous materials of all sorts, they were 1% high and 2% for 50 bond lengths, and 1% high and 13% for 53 coordination numbers. The index did no better than predicting no change. No formation energy or thermal conductivity was compared.", "properties": {"Young's modulus": {"bar": "missed, with an error in a change of 31%, against a bar of 22% and 143% for predicting no change", "least_change_taken_as_resolved": "37%"}, "dielectric constant κ": {"bar": "missed, with an error in a change of 23%, against a bar of 15% and 40% for predicting no change", "least_change_taken_as_resolved": "27%"}, "mean bond length": {"bar": "missed, with an error in a change of 2.7% among films, against a bar of 2% and 22% for predicting no change", "least_change_taken_as_resolved": "4%"}, "mean coordination number": {"bar": "missed, with an error in a change of 13% (15% among films), against a bar of 10% and 69% for predicting no change", "least_change_taken_as_resolved": "17%"}}, "failed": {"refractive index": "an error in a change of 76%, against a bar of 3.5% and 18% for predicting no change"}}, "atoms_in_the_cell": {"H": 12, "Si": 99}, "density_g_per_cm3": 2.199, "youngs_modulus_gpa": 101.355, "mean_coordination": 4.02, "mean_bond_length_angstrom": 2.357, "formation_energy_ev_per_atom": 0.249, "pressure_gpa": 0.723, "static_dielectric_constant": 16.112, "refractive_index": 4.185, "bulk_modulus_gpa": 67.376, "shear_modulus_gpa": 40.565, "electronic_dielectric_constant": 14.78, "hse06_gap_between_levels_at_gamma_ev": 0.756, "failures": [], "structure_from_the_learned_potential": {"cubic_cell_side_angstrom": 12.823, "positions_angstrom": {"H": [[3.536, 1.884, 0.363], [5.644, 4.91, 11.862], [8.192, 5.842, 12.802], [5.405, 6.141, 2.665], [8.709, 3.931, 10.444], [5.984, 1.595, 1.249], [3.416, 2.338, 2.152], [4.245, 4.1, 10.345], [4.813, 10.696, 1.996], [2.479, 12.629, 0.295], [10.514, 5.265, 12.235], [6.379, 4.569, 2.908]], "Si": [[6.906, 1.596, 2.426], [2.359, 2.437, 12.472], [5.666, 8.718, 9.455], [5.022, 7.57, 2.488], [11.095, 2.201, 4.352], [11.378, 1.817, 9.349], [8.982, 10.809, 0.621], [9.601, 0.313, 9.037], [1.611, 1.723, 7.175], [2.377, 6.702, 5.227], [9.701, 10.248, 10.776], [7.696, 8.193, 8.425], [10.416, 3.581, 2.554], [11.508, 10.216, 5.605], [1.2, 5.307, 8.846], [2.654, 2.424, 3.418], [10.749, 3.599, 7.994], [3.854, 12.443, 9.697], [6.837, 12.405, 3.59], [2.508, 4.903, 12.516], [5.001, 10.949, 3.464], [12.411, 3.445, 1.474], [1.706, 5.908, 1.733], [1.52, 0.371, 3.745], [10.52, 8.082, 11.161], [9.379, 9.399, 5.657], [12.709, 12.71, 2.036], [7.957, 6.266, 5.06], [4.491, 6.742, 9.491], [9.717, 2.745, 6.098], [5.569, 7.765, 0.181], [5.084, 9.741, 7.393], [6.377, 3.381, 3.805], [2.907, 10.639, 6.611], [5.397, 5.863, 7.493], [1.076, 4.162, 3.16], [6.677, 11.45, 7.573], [12.769, 12.04, 11.03], [3.381, 0.074, 7.35], [12.792, 7.505, 11.636], [5.137, 1.357, 6.321], [1.654, 9.563, 3.098], [12.473, 6.877, 1.097], [4.352, 3.064, 4.893], [1.549, 8.878, 10.42], [8.94, 4.626, 9.141], [7.838, 3.999, 5.545], [10.681, 11.885, 12.222], [6.054, 8.906, 4.123], [2.345, 7.353, 8.856], [9.125, 1.784, 1.699], [11.086, 7.058, 7.769], [4.57, 5.938, 11.751], [3.302, 10.459, 10.996], [3.742, 4.983, 6.12], [11.628, 6.822, 4.313], [10.616, 5.967, 2.406], [0.125, 1.172, 5.419], [0.769, 11.778, 7.729], [12.323, 5.166, 7.34], [3.949, 3.059, 9.324], [11.746, 4.422, 12.261], [11.564, 12.37, 6.424], [0.253, 1.527, 0.338], [0.533, 10.568, 1.275], [2.781, 7.523, 3.035], [12.471, 8.894, 7.317], [7.95, 0.224, 10.74], [7.792, 7.095, 0.687], [0.417, 5.392, 5.118], [9.913, 7.169, 5.829], [8.818, 11.406, 2.851], [0.669, 0.876, 9.183], [2.798, 11.225, 4.304], [12.32, 9.01, 3.829], [11.67, 8.987, 1.6], [9.258, 0.585, 6.728], [9.427, 6.914, 9.411], [7.058, 4.215, 7.753], [12.775, 10.247, 9.282], [6.383, 7.729, 6.369], [1.917, 8.419, 6.83], [11.366, 2.249, 11.619], [2.527, 3.815, 7.709], [9.463, 1.123, 12.309], [7.092, 0.102, 5.839], [8.329, 9.254, 3.627], [2.619, 1.494, 10.37], [8.62, 10.165, 7.689], [7.571, 10.916, 11.612], [10.51, 0.316, 2.978], [1.803, 11.507, 12.404], [8.546, 7.011, 2.871], [5.501, 9.683, 11.574], [10.508, 11.032, 8.742], [9.615, 8.578, 0.44], [5.847, 2.279, 8.311], [0.677, 5.363, 11.092], [6.13, 0.212, 9.324]]}}, "structure_relaxed_by_dft": {"cubic_cell_side_angstrom": 12.823, "positions_angstrom": {"H": [[3.549, 1.825, 0.486], [5.685, 4.829, 11.872], [8.235, 5.772, 0.048], [5.455, 6.145, 2.615], [8.738, 3.907, 10.456], [6.031, 1.713, 1.204], [3.342, 2.305, 2.242], [4.148, 4.159, 10.243], [4.762, 10.88, 1.715], [2.444, 12.647, 0.287], [10.559, 5.375, 12.164], [6.23, 4.588, 2.984]], "Si": [[6.886, 1.658, 2.433], [2.403, 2.435, 12.583], [5.723, 8.677, 9.48], [5.077, 7.582, 2.436], [11.217, 2.368, 4.305], [11.303, 1.97, 9.41], [9.092, 10.775, 0.558], [9.56, 0.473, 8.918], [1.448, 1.378, 7.326], [2.413, 6.692, 5.255], [9.954, 10.3, 10.61], [7.742, 8.142, 8.438], [10.346, 3.684, 2.538], [11.521, 10.29, 5.595], [1.245, 5.214, 8.882], [2.588, 2.378, 3.517], [10.735, 3.703, 7.974], [3.845, 12.437, 9.756], [6.781, 12.432, 3.503], [2.56, 4.879, 12.573], [4.995, 10.957, 3.202], [12.381, 3.524, 1.534], [1.742, 5.847, 1.801], [1.493, 0.296, 3.829], [10.666, 8.138, 11.18], [9.39, 9.394, 5.662], [12.736, 12.712, 2.063], [7.914, 6.324, 5.053], [4.578, 6.682, 9.522], [9.757, 2.886, 6.016], [5.632, 7.749, 0.147], [5.247, 9.635, 7.37], [6.311, 3.383, 3.862], [3.18, 10.454, 6.502], [5.408, 5.818, 7.518], [1.043, 4.133, 3.26], [6.704, 11.447, 7.575], [0.036, 11.966, 10.979], [3.274, 12.662, 7.417], [0.118, 7.539, 11.652], [4.963, 1.264, 6.392], [1.703, 9.531, 3.104], [12.554, 6.894, 1.129], [4.297, 3.015, 4.963], [1.783, 8.828, 10.427], [8.929, 4.657, 9.173], [7.817, 4.055, 5.54], [10.736, 11.925, 12.143], [5.996, 8.97, 4.048], [2.439, 7.249, 8.863], [9.132, 1.804, 1.78], [11.051, 7.118, 7.79], [4.636, 5.897, 11.777], [3.454, 10.452, 11.064], [3.677, 4.907, 6.21], [11.639, 6.833, 4.352], [10.639, 6.038, 2.41], [0.029, 1.014, 5.501], [12.615, 11.528, 7.447], [12.348, 5.256, 7.404], [3.909, 3.016, 9.323], [11.767, 4.505, 12.298], [10.87, 12.568, 5.453], [0.236, 1.614, 0.434], [0.569, 10.557, 1.307], [2.844, 7.494, 3.046], [12.512, 8.92, 7.439], [8.007, 0.235, 10.704], [7.852, 7.075, 0.684], [0.424, 5.419, 5.178], [9.902, 7.156, 5.837], [8.745, 11.398, 2.753], [0.551, 0.975, 9.453], [2.896, 11.185, 4.255], [12.395, 9.003, 3.894], [11.706, 8.984, 1.668], [9.031, 0.78, 6.629], [9.468, 6.952, 9.495], [7.057, 4.186, 7.767], [0.098, 10.146, 9.436], [6.366, 7.709, 6.374], [1.954, 8.413, 6.874], [11.326, 2.328, 11.696], [2.411, 3.598, 7.703], [9.464, 1.132, 12.355], [6.922, 0.097, 5.789], [8.3, 9.305, 3.638], [2.611, 1.499, 10.48], [8.62, 10.153, 7.678], [7.767, 10.859, 11.485], [10.536, 0.247, 3.044], [1.856, 11.454, 12.424], [8.566, 7.092, 2.88], [5.655, 9.681, 11.577], [10.486, 11.233, 8.553], [9.701, 8.551, 0.449], [5.82, 2.25, 8.31], [0.742, 5.36, 11.123], [6.123, 0.203, 9.351]]}}, "run_times": ["melt and quenches on learned NEPs in LAMMPS, and an anneal on PET-MAD-S 1.6, 6 runs (105 to 111 atoms): 3,430 to 6,322 s each on 4 vCPUs (AMD EPYC).", "r²SCAN+rVV10 relaxation in VASP, 6 runs (105 to 111 atoms): 149 to 745 s each on 16 vCPUs (AMD EPYC, Intel Xeon).", "r²SCAN response to a field in VASP, 3 runs (105 to 111 atoms): 895 to 1,161 s each on 16 vCPUs (AMD EPYC, Intel Xeon).", "r²SCAN+rVV10 force constants in VASP, 3 runs (105 to 111 atoms): 380 to 665 s each on 16 vCPUs (AMD EPYC).", "r²SCAN+rVV10 elastic constants in VASP, 6 runs (105 to 111 atoms): 423 to 688 s each on 16 vCPUs (AMD EPYC, Intel Xeon).", "HSE06 levels in VASP, 4 runs (105 to 111 atoms): 68 to 520 s each on 16 vCPUs (AMD EPYC, Intel Xeon).", "r²SCAN optical spectrum in VASP, 4 runs (105 to 111 atoms): 216 to 339 s each on 16 vCPUs (AMD EPYC, Intel Xeon).", "r²SCAN response to a field in VASP, with no result: 63 s on 16 vCPUs (AMD EPYC)."]}